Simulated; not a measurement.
{"formula": "TlPuO3(SeO3)", "space_group": "P1", "property": "Bader charges", "method": {"name": "r²SCAN+U (U = 1 eV on Pu), with Bader's analysis of the density", "program": "our DFT code", "known_error": "In our tests on over 100 crystals, our DFT code's and VASP's mean charges of an element differed by 0.01 e in the median, and by about 0.3 e at most, in perchlorates, where our DFT code's match a calculation with all the electrons."}, "notes": ["Sites are numbered by element in the order of the structure's list, and are given only where an element's atoms differ by 0.05 e or more.", "A Bader charge is not an oxidation state: in a salt it's usually smaller, and in an alloy it also counts how the atoms share the space.", "Our own script averages the atoms' charges, and gives any maximum of the density on a bond between two like atoms of a non-metal or metalloid to those atoms.", "The values leave out spin–orbit coupling.", "The remaining notes are on the crystal's structure and ground state.", "With spin–orbit coupling a gap in r²SCAN+U is usually too narrow, so it needn't be nearer the real one than the gap without.", "r²SCAN+U can choose the wrong magnetic order, or give one to a crystal that really has none."], "caution": "The crystal's structure or ground state is in some doubt; see the notes after the results.", "values": {"mean_charges_e": {"Tl": 0.89, "Pu": 2.77, "Se": 2.06, "O": -0.95}, "charges_of_unlike_sites_e": {"O1": -0.84, "O2": -0.8, "O3": -1.11, "O4": -1.11, "O5": -1.04, "O6": -0.81}, "mean_basin_volumes_Å3": {"Tl": 31.5, "Pu": 14.4, "Se": 16.2, "O": 17.1}}, "structure": {"cell": {"a": 5.223, "b": 5.947, "c": 6.344, "alpha": 121.62, "beta": 91.71, "gamma": 90.91}, "sites": [["Tl", "1a", 0, 0, 0], ["Pu", "1a", 0.5345, 0.6386, 0.3165], ["Se", "1a", 0.5441, 0.2441, 0.5611], ["O", "1a", 0.3305, 0.358, 0.0656], ["O", "1a", 0.3187, 0.6924, 0.5477], ["O", "1a", 0.3601, 1.0012, 0.3143], ["O", "1a", 0.738, 0.3576, 0.4223], ["O", "1a", 0.7371, 1.0253, 0.5921], ["O", "1a", 0.767, 0.5953, 0.1014]], "relaxed_in": "r²SCAN+U (U = 1 eV on Pu)", "starting_structure": "a calculated one from the Alexandria database"}, "ground_state": {"method": "r²SCAN+U", "program": "our DFT code", "energy_above_hull_meV_per_atom": 240, "magnetic_order": "antiferromagnetic"}, "notes_on_the_results": {"notes": ["The remaining notes are on the crystal's structure and ground state.", "The ground state's moments on plutonium are the spins alone, without the orbital moments that spin–orbit coupling brings. The real moments on plutonium, and their order, may be quite different, or they may vanish."]}, "run_times": {"this_property": ["Our DFT code, r²SCAN+U single point with Bader charges (18 atoms, 126 k-points, spin-polarised): 4.2 min on 16 vCPUs (Intel Xeon)."]}}